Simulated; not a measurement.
{"fragment": "I", "formula": "I", "covered_by": "Si*, 21 in the cell, or 16.9 a nm²", "face": "tetragonal MoSi₂(112)", "about": "Part of a network of reactions for the thermal atomic layer deposition of MoSi2 on itself. The slab was cut from the crystal at rev-vdW-DF2's lattice (a = 3.215, c = 7.867 Å), and is 8.3 Å thick, with its lowest 57% of atoms held and Si outermost. In rev-vdW-DF2 it had the lowest surface energy of 19 endings of 9 low-index faces that aren't polar, each in its smallest cell, at chemical potentials midway between those of the film's equilibria with its two neighbouring solids. In rev-vdW-DF2's tests of this slab with Cl, CO and an adatom, a finer k-mesh than the energies' moved an energy of adsorption by up to 0.02 eV (1.8%), a wider cell (where the site was the same) by 0.03 eV (2.3%), and more held layers by 0.09 eV (7.4%), where the percentages are of those energies' mean size. Its outer atoms shift off their symmetric places, in patterns that lie within 0.02 eV a cell of one another. The film is taken to be this form of the crystal, though it may grow in another, or be amorphous.", "method": "Plane-wave PAW DFT in our DFT code. rev-vdW-DF2 made the structures and vibrations, from starts that learned potentials proposed, and r²SCAN+rVV10, optB88-vdW and RPBE are single points on those structures. optB88-vdW is close kin to rev-vdW-DF2, so their agreement shows little. RPBE has no dispersion, so it binds large fragments too weakly, to the slab and to each other. A star marks what is adsorbed. Energies are electronic, with no zero-point energy unless they say so. PET-MAD ran with D3 dispersion. The slab is Mo24Si60, with its lowest 48 atoms held, in a cell of 1.24 nm² by 27.5 Å, with a dipole correction. Its k-mesh is 2×2 shifted for structures and 3×3 for energies, which are extrapolated from a Gaussian smearing of 0.2 eV. Each energy had a search for lower electronic states. rev-vdW-DF2's also tested for a magnet, and the other methods have spin only where it found one. In a bond or a structure the slab's atoms are marked (s) and the layer's (l), and z is from the slab's highest atom under the layer alone. Atoms count as bonded within 1.22 times the sum of their covalent radii plus 0.1 Å, and hollows of different stacking aren't told apart. Wavenumbers are with the slab held still, so by the reduced mass the stretch of a bond to one of its atoms is too low, by up to about half where that atom is much the lighter. The layer is held still too, so the stretch of a heavy atom's bond to one of its light atoms can be several times too low. The layer serves as the surface. Its atoms stay near their places in the lowest arrangement found in which all touch the slab, and none of the slab's moves by over about 1.8 Å. Each energy is taken against that layer alone. Whatever the equation names is added to the whole layer. Whether such a layer would form, or last at a process's temperature, isn't tested here.", "the_layer_alone_in_rev-vdW-DF2": {"copies_by_their_bonds": {"Si to 1 Si": 10, "Si to 1 Mo and 2 Si": 5, "Si to 1 Mo and 3 Si": 2, "no bond to the slab": 2, "Si to 1 Mo and 1 Si": 1, "Si to 1 Mo and 4 Si": 1}, "contacts_of_bonding_length_between_copies": {"Si–Si": 33}, "it_rebuilds_the_face": "It moves atoms of the slab by up to about 1.6 Å."}, "known_errors": ["Against 9 binding energies of H, O and small molecules on Ru, Rh and Ir, derived from measurements, the mean absolute error was 0.33 eV (29% of the mean size) in rev-vdW-DF2, 0.49 (43%) in r²SCAN+rVV10, 0.33 (29%) in optB88-vdW and 0.29 (25%) in RPBE. In rev-vdW-DF2, all of them were too strong. RPBE's error is mostly that of NH₃ and two alkanes, which it binds too weakly or not at all. In rev-vdW-DF2, 7 differences between them of over 0.2 eV (0.61 on average) were 25% off, and 100% had the right sign. So rev-vdW-DF2 missed our pass mark (0.2 eV and 25%, with differences under 50% off and 85% right in sign). Trends between faces are barely tested. No measured case had a halogen, a precursor or a large ligand, or was on Mo or a compound.", "That check is of clean faces. Among spectators only two values were checked, water's binding among O on Ru and CO's barrier to burning among O on Rh (with 0.44 of a layer, against the measured 0.5), and the mean absolute error was 0.18 eV (20% of the mean size) in rev-vdW-DF2, 0.33 (37%) in r²SCAN+rVV10, 0.18 (21%) in optB88-vdW and 0.27 (30%) in RPBE. These are too few for a pass.", "A lower arrangement may exist. A fragment that is no step's reactant has seldom had such a start.", "Of 161 random states and tops on covered faces, a search twice as long from another seed found one lower by over 0.1 eV for 29 (18%), by 1.12 eV at most, and only a higher one for 25. It found one for 1 of the 2 that had none.", "In 14 random cases with no spin in the narrower cells, VASP's r²SCAN+rVV10 gave the saddles' heights over their two ends within 0.008 eV of this program's on average (1.0% of their mean size), and 0.04 eV at worst."], "search": "The learned potential PET-MAD relaxed 32 starts. Another learned potential relaxed the lowest again, with more starts. DFT relaxed 3 of the proposed structures.", "reaction": "I(g) → I*", "its_energy_eV": {"covered": {"rev-vdW-DF2": -2.78, "r²SCAN+rVV10": -2.9, "optB88-vdW": -2.77, "RPBE": -2.27, "range": "0.63 eV, 24% of their mean size (0.13 eV without RPBE)", "signs": "agree"}, "clean": {"rev-vdW-DF2": -2.72, "r²SCAN+rVV10": -2.79, "optB88-vdW": -2.73, "RPBE": -2.32}}, "rise_from_the_clean_face_eV": {"rev-vdW-DF2": -0.06, "r²SCAN+rVV10": -0.1, "optB88-vdW": -0.04, "RPBE": 0.05, "range": "0.15 eV, of values near zero (0.06 eV without RPBE)", "signs": "differ, but only by RPBE's"}, "in_rev-vdW-DF2": {"bonded": "I to 1 Si", "bonded_on_the_clean_face": "I to 1 Si", "bonds_to_the_slab_Å": {"I1–Si(l)": [2.53]}, "bader_charge_e": -0.45, "work_function_eV": {"the_layer_alone": 4.61, "with_it": 4.56}, "structure_Å": "I1 0.00 0.00 4.00; Si(l) 1.10 -0.79 1.86"}, "doubts": ["Some of these results are doubtful; see the notes after them."], "notes_on_the_results": {"doubts": ["I* moves distant atoms of the slab or the layer by up to 1.17 Å, so its energy may include a change of the face itself."]}, "run_times": ["a search for a fragment's layers with the learned potential PET-MAD (113 atoms): 2,237 s on 16 vCPUs (AMD EPYC).", "anneals by molecular dynamics, and relaxations with a learned potential, and not DFT (105 atoms): 147 s on one shared H100.", "relaxations with a learned potential, and not DFT, 2 runs (105 to 106 atoms): 1 to 7 s each on one shared H100.", "rev-vdW-DF2 relaxation of a slab in our DFT code, 8 runs (105 to 106 atoms): 83 to 444 s each on 16 vCPUs (AMD EPYC, Intel Xeon).", "rev-vdW-DF2 single point on a slab in our DFT code, with a search for lower electronic states, 6 runs (105 to 106 atoms): 18 to 364 s each on 16 vCPUs (AMD EPYC, Intel Xeon).", "a search for a fragment's poses with the learned potential PET-MAD (106 atoms): 123 s on 16 vCPUs (Intel Xeon).", "r²SCAN+rVV10 single point on a slab in our DFT code, with a search for lower electronic states, 3 runs (105 to 106 atoms): 147 to 304 s each on 16 vCPUs (AMD EPYC, Intel Xeon).", "optB88-vdW single point on a slab in our DFT code, with a search for lower electronic states, 3 runs (105 to 106 atoms): 37 to 195 s each on 16 vCPUs (AMD EPYC, Intel Xeon).", "RPBE single point on a slab in our DFT code, with a search for lower electronic states, 3 runs (105 to 106 atoms): 40 to 47 s each on 16 vCPUs (AMD EPYC, Intel Xeon).", "rev-vdW-DF2 force constants of an adsorbate by finite differences in our DFT code (106 atoms): 139 s on 16 vCPUs (AMD EPYC)."]}